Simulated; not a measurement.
{"title": "Electromigration: the electrons' wind on dissolved Sb as it jumps into a vacancy of Ru", "method": "Plane-wave PAW DFT, at 570 eV with a Fermi–Dirac smearing of 0.1 eV and no spin–orbit coupling, in a cell of 72 sites at the cold lattice. r²SCAN relaxed this named jump's ends, from shaken starts, and its path, by a nudged elastic band of five images, and searched its start and top for lower electronic states. Other routes through the crystal weren't searched here. On a spline through that band, and with no further relaxation, 9 images (half of them by symmetry) gave self-consistent Hamiltonians on 6×6×6 k-points, which the program projected on s, p and d orbitals on 2×2×2. The highest energy is that of a parabola through the top three. The wind is from our own script, and not from that program. It sets each Hamiltonian into the infinite crystal, solves for the scattered waves at the Fermi level (broadened by 0.06 eV) to all orders, fills them as a current would with one relaxation time for all, and sums their work on the atom and its yielding neighbours. Between images it interpolates the Hamiltonians by a cubic, and takes more points of that wherever the force peaks. PBEsol, RPBE and LAK take the same path, scaled to each one's own volume of the crystal, and start from the same spin state. This is a jump in the bulk, whereas atoms in a thin line mostly move along its boundaries and faces. LAK's energies aren't given.", "our tests": "From cells of 64 sites to ones of 108 or 125, r²SCAN's K changed by 1 to 11% for the own atoms of Al, Cu and Mo, by 9 µΩ·cm (over half of a value near zero) for Rh's, and by 40% for Ni in NiAl. From about 100 sites to twice as many, it changed by 7% for that jump and by 4% for one of Al in CuAl2. Twice as many images changed it by 2% or less for Mn in Cu and Nb in Al3Nb, by 3 and 12 µΩ·cm (17% and nearly all, of values near zero) for Ir in IrAl and Rh in RhSi, and by 6 to 48% for Co in Cu, Rh, Ir, W and Co2Si, whose electronic state seems to switch on the way. A band of 11 images changed it by at most 5% in five crooked jumps, and twice the broadening raised Mo's by 11%. On unrelaxed jumps in PBEsol, a rough second route through the program's own linear response gave the force at the top within about 15% in Cu and Al and 35% in Mo. The single relaxation time is untested, and matters most where electrons and holes nearly cancel.", "lab check": "This method missed its lab check. Against 14 firmly measured effective charges times resistivities, nearly all in noble or simple metals, the main method had the wrong sign in 1 (sodium, whose cold cell distorted), and erred by a factor of 1.7 on average, with a wrong sign counted as tenfold. Against 14 less certain ones it had the wrong sign in 4, and the factor was 3.3. In transition metals its sign was wrong in 3 of 4. Most measurements include the direct force, and laboratories differ severalfold. We found none for Ru, Mo, Rh, Ir, W or a compound.", "host": {"formula": "Ru", "structure": "hcp", "space group": "P6_3/mmc (194)", "a, b and c in r²SCAN, Å": [2.705, 2.705, 4.264]}, "jump": {"sites": "from the Ru site to another", "length, Å": 2.64, "in units of a, b and c": [0.33, 0.67, 0.5], "its path, in r²SCAN": "With its copies this jump leads through the whole crystal."}, "result": {"about": "K is the current's work over the whole jump, divided by the jump's length, the charge e and the current density. It's negative where the atom is pushed along the electrons' flow, towards the anode, and K over the metal's resistivity is the wind's part of this jump's effective charge Z*. The field's direct force isn't in it. An element's measured Z* combines all the jumps that carry it through the crystal, and a solute's also has the flow of vacancies around it.", "the wind's coefficient K, in µΩ·cm, for a current along the jump": {"r²SCAN": 110, "PBEsol": 110, "RPBE": 112, "LAK": 109}, "K with the Fermi level 0.05 eV lower and higher, in r²SCAN": [111, 108], "direction": "As calculated, with the current along the jump, the wind pushes it against the electrons' flow in each method, and their range is 3% of their mean. K's real sign may be the opposite, since this method often had the wrong sign against the few, uncertain measurements in transition metals.", "K for other currents, over the jump's length in their direction, in r²SCAN": {"along c": 128, "across c": 75}, "the size of its mean force at 10 MA/cm², in r²SCAN, eV/µm": 0.11, "the highest energy over the start, with no current, eV": {"r²SCAN": 0.88, "PBEsol": 0.86, "RPBE": 0.75}, "rates": {"about": "The common logarithm of (kT/h) exp(−E/kT), per second, for this jump once the vacancy is there, with the highest energy as E. The prefactor is assumed, so it may be a power of ten or two off. In our tests, larger cells changed such barriers by up to 7%, or by up to about 2.5 powers of ten at 105 °C.", "105 °C": {"r²SCAN": 1.2, "PBEsol": 1.4, "RPBE": 2.9}, "400 °C": {"r²SCAN": 6.6, "PBEsol": 6.7, "RPBE": 7.5}}}, "along the path, in r²SCAN": {"the atom's progress along the jump at each image, Å": [0.16, 0.43, 0.72, 1.02, 1.32, 1.62, 1.92, 2.21, 2.48], "energy at each image, eV": [0.0, 0.15, 0.47, 0.77, 0.88, 0.77, 0.47, 0.15, 0.0], "K in each stretch between images, µΩ·cm": [199, 151, 95, 64, 64, 95, 151, 199], "its nearest atoms in r²SCAN, Å": {"at the start": ["2 Ru at 2.65", "2 Ru at 2.68", "2 Ru at 2.76", "1 Ru at 2.77", "2 Ru at 2.81", "2 Ru at 2.83"], "at the top": ["4 Ru at 2.49"]}, "the whole defect's resistivity, µΩ·cm per at.%": {"by our script, with Ziman's formula, along the jump": {"at the start": 11.4, "at the middle image": 11.7}, "at the start, as a mean over directions": {"by that formula": 12.9, "by the program's own solver, in r²SCAN": 12.8}}}, "series": ["The electrons' wind on dissolved Sb in conductors for wiring", "The electrons' wind on atoms that jump 2.64 Å into a vacancy of Ru"], "structures, in r²SCAN": {"crystal": {"primitive vectors, Å": [[2.7045, 0.0, 0.0], [-1.3523, 2.3422, 0.0], [0.0, 0.0, 4.2635]], "atoms, Å": ["Ru 0 1.5615 1.0659", "Ru 1.3523 0.7807 3.1976"], "supercell, in primitive vectors": [[2, 4, 0], [-4, -2, 0], [0, 0, 3]]}, "the jump's two sites, Å": [[0.0, 1.5615, 1.0659], [0.0, 3.1229, 3.1976]], "the atom and its nearest at the start, from its first site": ["Sb 0 0.093 0.136", "Ru -1.39 -0.804 2.208", "Ru 1.39 -0.804 2.208", "Ru 1.371 2.392 -0.01", "Ru -1.371 2.392 -0.01", "Ru -2.752 0.022 0.012", "Ru 2.752 0.022 0.012", "Ru 0 1.592 -2.192", "Ru -1.36 -0.783 -2.165", "Ru 1.36 -0.783 -2.165", "Ru 1.364 -2.386 0.001", "Ru -1.365 -2.386 0.001", "Ru 2.702 1.566 2.148", "Ru -2.703 1.566 2.148", "Ru 0 -3.12 2.143", "Ru 2.704 1.567 -2.128", "Ru -2.705 1.567 -2.128", "Ru 0 -3.123 -2.127", "Ru 0 0.023 4.277", "Ru 0 0.003 -4.255"], "the atom and its nearest at the top, from its first site": ["Sb 0 0.781 1.066", "Ru 1.443 2.45 -0.095", "Ru -1.443 -0.888 2.227", "Ru 1.443 -0.888 2.227", "Ru -1.443 2.45 -0.095", "Ru -2.702 0.017 -0.015", "Ru -2.702 1.544 2.147", "Ru 2.702 0.017 -0.015", "Ru 2.702 1.544 2.147", "Ru 0 0.001 4.292", "Ru 0 1.561 -2.16", "Ru 1.35 -2.344 -0.009", "Ru -1.35 3.905 2.141", "Ru 1.35 3.905 2.141", "Ru -1.35 -2.344 -0.009", "Ru -1.321 -0.758 -2.131", "Ru 1.321 -0.758 -2.131", "Ru -1.321 2.32 4.263", "Ru 1.321 2.32 4.263", "Ru 0 4.691 0.002", "Ru 0 -3.129 2.13"]}, "run_times": ["r²SCAN relaxation of the perfect crystal (2 atoms): 9 s on 8 vCPUs (AMD EPYC).", "r²SCAN relaxations and nudged elastic band in the DFT code (71 atoms): 4,862 s on 16 vCPUs (AMD EPYC).", "r²SCAN single points along a jump, with their models in local orbitals, in the DFT code (71 atoms): 4,055 s on 16 vCPUs (AMD EPYC 9755).", "PBEsol stresses of the perfect crystal, for its volume, in the DFT code (2 atoms): 14 s on 8 vCPUs (AMD EPYC).", "PBEsol single points along a jump, with their models in local orbitals, in the DFT code (71 atoms): 2,991 s on 16 vCPUs (Intel Xeon Platinum 8488C).", "RPBE stresses of the perfect crystal, for its volume, in the DFT code (2 atoms): 15 s on 8 vCPUs (AMD EPYC).", "RPBE single points along a jump, with their models in local orbitals, in the DFT code (71 atoms): 1,298 s on 16 vCPUs (AMD EPYC).", "LAK stresses of the perfect crystal, for its volume, in the DFT code (2 atoms): 19 s on 8 vCPUs (AMD EPYC).", "LAK single points along a jump, with their models in local orbitals, in the DFT code (71 atoms): 2,330 s on 16 vCPUs (Intel Xeon).", "r²SCAN residual resistivity in the DFT code (71 atoms): 374 s on 16 vCPUs (AMD EPYC)."]}